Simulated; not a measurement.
{"formula": "Ca2Mg2As2O", "space_group": "I4/mmm", "property": "refractive index and optical absorption", "method": {"name": "r²SCAN by independent particles, moved to HSE06's gap, without excitons, local fields, phonons or spin–orbit coupling", "program": "dft", "known_error": "In our tests on 54 crystals with direct gaps over 1.2 eV, it missed the refractive index measured below the gap by 3% on average, while Abbe numbers were about a quarter too high, and absorption near the edge was often only half the measured."}, "notes": ["The onsets share the error of HSE06's gap. In our tests on 150 semiconductors to which it gave 1 to 4 eV, HSE06 missed the measured gap by 0.3 eV on average, and was up to about 1 eV too narrow in ionic ones.", "Coordinates of k are in the reciprocal axes of the conventional cell.", "The remaining notes are on the crystal's structure and ground state.", "The gap in r²SCAN is typically 20 to 30% too narrow, by our tests."], "caution": "Some of these results are doubtful; see the notes after them.", "values": {"refractive_index_at_long_wavelengths": 2.72, "electronic_permittivity": 7.41, "refractive_index_at_589_nm": 3.15, "refractive_index_at_589_nm_by_polarisation": {"across c": 3.24, "along c": 2.97}, "birefringence_at_long_wavelengths": 0.055, "birefringence_at_589_nm": 0.266, "abbe_number": null, "onset_of_direct_absorption_at_1_per_μm_eV": 1.85, "onset_above_band_gap_eV": 0.11, "onset_of_direct_absorption_at_10_per_μm_eV": 2.78, "direct_absorption_at_589_nm_per_μm": 5.7, "efficiency_of_an_ideal_solar_cell_0.5_μm_thick_by_direct_absorption_percent": 24.3}, "structure": {"cell": {"a": 4.208, "c": 14.993}, "sites": [["Ca", "4e", 0, 0, 0.1655], ["Mg", "4c", 0, 0.5, 0], ["As", "4e", 0, 0, 0.3698], ["O", "2a", 0, 0, 0]], "relaxed_in": "r²SCAN", "starting_structure": "a calculated one, made by putting other elements into a structure from the Materials Project or the Crystallography Open Database and relaxing it with the learned potential PET-OMat"}, "ground_state": {"method": "r²SCAN", "program": "dft", "energy_above_hull_meV_per_atom": 12, "magnetic_order": "none"}, "notes_on_the_results": {"notes": ["Every transition is moved up by 0.30 eV, which makes the least direct gap 1.78 eV, as in HSE06. The band gap in HSE06 is 1.74 eV, and without phonons nothing is absorbed between the two.", "The transition across r²SCAN's least direct gap, at the zone-boundary point k = (0, 0, 1), is forbidden or nearly so: its Kane energy 2|p|²/m is under 0.01 eV. The first transition at that point whose mean Kane energy is 1 eV or more lies 0.06 eV higher.", "Some polarisation reaches 1 per μm at 1.84 eV, and at 2.89 eV all of them do, a spread of 1.05 eV. By axis, it is first reached at 1.84 eV across c and 2.89 eV along c.", "Up to 9 eV, the mean ε₂, smoothed, has peaks of 11 at 5.3 eV and 8.3 at 6.3 eV.", "Light of 589 nm lies above the direct gap, so the index there is the real part of a complex one, which we haven't tested and which can change fast with the wavelength. The mean index rises by 0.0272 from 656 to 486 nm, for an Abbe number of 79.0, which doesn't count, since the crystal absorbs at or near those wavelengths.", "Sunlight (AM1.5G) offers 21.4 mA/cm² above the band gap of 1.74 eV, of which a film 500 nm thick on a mirror, with no reflection at its front, absorbs 18.4. With only the radiative loss of a perfect absorber with that gap, a film's efficiency would be 24.3%.", "Spin–orbit coupling, which is left out, narrows the band gap by 0.08 eV, and may move the onsets by as much."]}, "run_times": {"this_property": ["HSE06 single point with band energies (7 atoms, 147 k-points, bands at 3 k-points): 28 s on 16 vCPUs (Intel Xeon).", "r²SCAN single point with independent-particle optics, 2 runs (7 atoms, 147 k-points): 7 s (1 k-point for the optics, 21 empty bands) and 41 s (37 empty bands) on 4 vCPUs (AMD EPYC).", "Together these used 11 vCPU-minutes."]}}